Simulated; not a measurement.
{"formula": "CuV3(PO4)6", "space_group": "R3", "property": "effective masses", "method": {"name": "r²SCAN without spin–orbit coupling or phonons, as the bare bands' conductivity masses, averaged over each edge's carriers at 300 K", "program": "The DFT code and BoltzTraP2 26.3.1"}, "notes": ["A carrier's mass is the harmonic mean over directions.", "The distance to the next band is the least at one k-point, among the states within 0.1 eV of the edge.", "The moments are held in their order, which a real crystal may have lost at 300 K. Another order, even of nearly the same energy, can halve or double a heavy mass.", "Values are capped at 50 mₑ. A heavier mass is only rough, and the interpolation's noise can make it far too light.", "The remaining notes are on the crystal's structure and ground state.", "r²SCAN can choose the wrong magnetic order, or give one to a crystal that really has none."], "caution": "Some of these results are doubtful; see the notes after them.", "values": {"electron_mass_mₑ": "over 50", "electron_masses_by_direction_mₑ": {"in the ab plane": "over 50", "along c": 43}, "electron_density_of_states_mass_mₑ": 16, "effective_density_of_conduction_states_at_300_K_per_cm3": 1.7e+21, "distance_to_the_next_conduction_band_of_its_spin_eV": 0.0, "hole_mass_mₑ": 18, "hole_masses_by_direction_mₑ": {"in the ab plane": "over 50", "along c": 7.6}, "hole_density_of_states_mass_mₑ": 16, "effective_density_of_valence_states_at_300_K_per_cm3": 1.6e+21, "distance_to_the_next_valence_band_of_its_spin_eV": 0.0}, "structure": {"cell": {"a": 8.246, "c": 21.459}, "sites": [["Cu", "3a", 0, 0, 0.0019], ["V", "3a", 0, 0, 0.2203], ["V", "3a", 0, 0, 0.4972], ["V", "3a", 0, 0, 0.7148], ["P", "9b", 0.0046, 0.2812, 0.1063], ["P", "9b", 0.0014, 0.7203, 0.6083], ["O", "9b", -0.0107, 0.8127, 0.5477], ["O", "9b", 0.0686, 0.2131, 0.7608], ["O", "9b", -0.0048, 0.8175, 0.2684], ["O", "9b", 0.0812, 0.2224, 0.0527], ["O", "9b", 0.1428, 0.4922, 0.116], ["O", "9b", 0.1924, 0.7333, 0.3296], ["O", "9b", 0.1556, 0.4758, 0.834], ["O", "9b", 0.1952, 0.7503, 0.6149]], "relaxed_in": "r²SCAN", "starting_structure": "a calculated one from the Materials Project"}, "ground_state": {"method": "r²SCAN", "program": "dft", "energy_above_hull_meV_per_atom": 41, "magnetic_order": "antiferromagnetic"}, "notes_on_the_results": {"notes": ["Electrons: 56 mₑ in the ab plane and 43.4 along c, with a harmonic mean of 51. Their density-of-states mass, with all bands and valleys, is 16.4 mₑ. At the edge's own wavevector, the next band of its spin lies 0.08 eV higher. Among the states within 0.1 eV of the edge, that vertical distance falls to zero.", "Holes: 57 mₑ in the ab plane and 7.64 along c, with a harmonic mean of 18.0. Their density-of-states mass, with all bands and valleys, is 15.9 mₑ. At the edge's own wavevector, the next band of its spin lies 0.07 eV lower. Among the states within 0.1 eV of the edge, that vertical distance falls to zero.", "The gap of these bands, 1.34 eV, is well under HSE06's, 2.53, but HSE06 can overstate the gaps of such compounds, so either may be the nearer.", "The magnetic cell is twice as large as the crystal's primitive cell. That folds the bands, so the next band can be the same one, brought from another wavevector.", "The remaining notes are on the crystal's structure and ground state.", "Without a U, the gap in r²SCAN of a compound with moments on an open d shell can be several times too narrow."], "on_the_method": {"known_error": "We have no test on magnets or on bands as narrow as its electrons' and holes', whose masses depend strongly on the functional, and whose real carriers often hop as small polarons."}}, "run_times": {"this_property": ["r²SCAN single point with band energies, 8 runs (68 atoms, 49 k-points, spin-polarised): from 42 s (bands at 1 k-point) to 9.4 min (bands at 160 k-points) on 16 vCPUs (AMD EPYC), summing to 40 min.", "BoltzTraP2, band interpolation and Boltzmann transport (68 atoms, 44 bands, 173 irreducible k-points): 8 s on 4 vCPUs (AMD EPYC).", "Together these used 11 vCPU-hours."]}}